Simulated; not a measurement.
{"formula": "GaAl3P4", "space_group": "P-43m", "property": "Raman spectrum", "method": {"name": "harmonic modes at Γ, from force constants, Born charges and Raman tensors by perturbation theory in r²SCAN, with Placzek's formula for a powder's areas at 532 nm and 300 K, off resonance", "program": "Our DFT code, with our own scripts for the modes, their symmetries and their areas", "known_error": "In our tests on 40 insulators, half of 110 measured Raman lines were met within 1.4%, and nine in ten within 7%; the line of largest area was the one that is measured strongest in 8 of 10 crystals (whose spectra we took from memory), and no efficiency was set against a measured one."}, "notes": ["Strongest means of largest area. Widths aren't calculated, and a narrow line may stand taller.", "The remaining notes are on the crystal's structure and ground state.", "The gap in r²SCAN is typically 20 to 30% too narrow, by our tests."], "caution": "Some of these results are doubtful; see the notes after them.", "values": {"lines_allowed_by_symmetry": 6, "strongest_line_cm-1": 323, "strongest_line_percent_of_area": 38, "strongest_line_efficiency_1e-9_per_cm_per_sr": 250, "total_efficiency_1e-9_per_cm_per_sr": 650, "lines": [{"frequency_cm-1": 127, "symmetry": "T2", "area_percent_of_strongest": 13, "kinetic_energy_and_motion": "Ga 43%, P 32%, Al 26%"}, {"frequency_cm-1": 323, "symmetry": "T2", "area_percent_of_strongest": 100, "kinetic_energy_and_motion": "P 55%, Ga 32%; stretches Ga–P"}, {"frequency_cm-1": 355, "symmetry": "A1", "area_percent_of_strongest": 76, "kinetic_energy_and_motion": "P 100%; stretches Ga–P"}, {"frequency_cm-1": 366, "symmetry": "E", "area_percent_of_strongest": 3, "kinetic_energy_and_motion": "P 100%"}, {"frequency_cm-1": 417, "symmetry": "T2", "area_percent_of_strongest": 9, "kinetic_energy_and_motion": "Al 77%, P 23%; stretches Al–P"}, {"frequency_cm-1": 439, "symmetry": "T2", "area_percent_of_strongest": 61, "kinetic_energy_and_motion": "Al 55%, P 45%; stretches Al–P"}], "optical_modes_by_where_symmetry_allows_them": {"Raman": "A1 + E", "Raman and infrared": "4T2", "neither Raman nor infrared": "2T1"}, "mean_electronic_permittivity": 7.83}, "structure": {"cell": {"a": 5.474}, "sites": [["Ga", "1a", 0, 0, 0], ["Al", "3c", 0, 0.5, 0.5], ["P", "4e", 0.2502, 0.2502, 0.2502]], "relaxed_in": "r²SCAN", "starting_structure": "an ordered model of a disordered alloy, made by putting other elements into a structure from the Materials Project or the Crystallography Open Database and relaxing it with the learned potential PET-OMat"}, "ground_state": {"method": "r²SCAN", "program": "our DFT code", "energy_above_hull_meV_per_atom": 3, "magnetic_order": "none"}, "repeats": [{"of": "the Raman spectrum", "report": ["The force constants were calculated again, by displacements in VASP with r²SCAN, on the first calculation's structure, with no atom relaxed again. The highest mode lies at 439 cm⁻¹. The line at 323 cm⁻¹ moves to 324. Both programs then gave strengths in PBEsol, VASP from the permittivity with the atoms moved along a mode, and VASP's is 1.02 times our DFT code's for the line at 324 cm⁻¹. With the new frequencies, the strongest line is then at 324 cm⁻¹, and has an efficiency of 252 × 10⁻⁹ per cm and steradian. VASP repeated the strength of one line alone, and any other line keeps the first calculation's, at its new frequency. Each line's motion is the first calculation's, so a different mixing of the modes of one symmetry would go unseen. A repeated strength is our DFT code's in r²SCAN, scaled by the two programs' ratio in PBEsol, so an error that our DFT code makes only in r²SCAN would go unseen.", "A value that rests on strengths which weren't repeated (here the scattering efficiency of all the Raman lines above 50 cm⁻¹, longitudinal ones aside; the share of the strongest Raman line in the spectrum's area) isn't checked by this."], "run_times": {"this_calculation": ["Our DFT code, PBEsol DFPT Raman tensors and χ⁽²⁾ with their ground state (8 atoms, 5×5×5 k-mesh, 7×7×7 k-mesh for the density and further k-points of its own for the field's response): 30 s on 16 vCPUs (AMD EPYC)."]}}], "notes_on_the_results": {"notes": ["With a least direct gap of only 1.95 eV in r²SCAN, the Raman strengths are rough, and in our test a gap of 1.2 eV gave ZnO the wrong strongest line. They grow fast as a gap narrows, so any error in the gap shows in them, and a laser of 2.33 eV that is near the real gap, or above it, gives other strengths, by resonance.", "Polar modes are given at their transverse frequencies, with only the Raman area that is scattered within about 15 cm⁻¹ of those. Their longitudinal and oblique waves scatter at other frequencies, up to 488 cm⁻¹, and are left out of the lines, the total and the shares.", "A separate calculation of its harmonic spectrum, by frozen waves, found no imaginary mode at its own wavevectors."]}, "run_times": {"this_property": ["Our DFT code, r²SCAN DFPT Γ-point phonons, permittivity and Born charges with their ground state (8 atoms, 5×5×5 k-mesh, 5×5×5 k-mesh for the density and further k-points of its own for the field's response): 39 s on 4 vCPUs (Intel Xeon 6975P-C).", "Our DFT code, r²SCAN DFPT Raman tensors and χ⁽²⁾ with their ground state (8 atoms, 5×5×5 k-mesh, 6×6×6 k-mesh for the density and further k-points of its own for the field's response): 23 s on 16 vCPUs (AMD EPYC).", "Together these used 8.7 vCPU-minutes."]}}